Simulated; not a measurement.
{"formula": "MgNi6In5", "space_group": "Immm", "property": "relaxed structure and formation energy", "method": {"name": "r²SCAN", "program": "dft", "known_error": "On alloys and other crystals with few anions or none in our tests, it missed measured formation enthalpies by 0.05 eV per atom and volumes by 1.5% on average. Its competing phases and elements may have used any of our builds. Put on one zero, their energies agreed within 0.13 meV per atom in nine of ten, but about one magnetic run in fifty ended in another state."}, "notes": ["A learned potential took the relaxation's first steps, and DFT finished it. No distortion of lower symmetry was looked for, except any that an order of spins or orbitals brings, so the crystal may be unstable against one.", "The hull is built from a list of measured and predicted phases of these elements, in the same method. Most of those were relaxed by a learned potential and then loosely by DFT, which in a few left the potential's cell as it was.", "In our tests the cohesive energies of 22 transition metals missed by 0.4 eV per atom on average, and a compound carries its elements' errors in proportion.", "The states at the Fermi level are averaged over about 0.1 eV.", "A label such as Ni1 counts that element's sites, in the structure's order.", "The formation energy is relative to hcp Mg, ferromagnetic fcc Ni and tetragonal In.", "Our list of phases has no other structure of this formula, so none was compared."], "structure": {"cell": {"a": 4.38, "b": 6.206, "c": 13.148}, "sites": [["Mg", "2a", 0, 0, 0], ["Ni", "4h", 0, 0.2408, 0.5], ["Ni", "8l", 0, 0.254, 0.1693], ["In", "2d", 0.5, 0, 0.5], ["In", "4i", 0, 0, 0.3315], ["In", "4j", 0.5, 0, 0.1592]], "relaxed_in": "r²SCAN", "before_relaxation": {"source": "a calculated one from the Alexandria database", "space_group": "C2/m", "cell": {"a": 13.926, "b": 6.329, "c": 4.413, "beta": 107.71}, "sites": [["Mg", "2a", 0, 0, 0], ["Ni", "4h", 0, 0.2585, 0.5], ["Ni", "8j", 0.1687, 0.2537, 0.1658], ["In", "2b", 0, 0.5, 0], ["In", "4i", 0.1593, 0, 0.658], ["In", "4i", 0.3312, 0, 0.333]]}}, "values": {"formation_energy_eV_per_atom": -0.145, "energy_above_hull_meV_per_atom": 70, "cohesive_energy_eV_per_atom": 3.61, "band_gap_eV": 0.0, "states_at_fermi_level_per_eV_per_atom": 0.45, "unenhanced_sommerfeld_coefficient_mJ_per_K2_per_mol_of_atoms": 1.05, "density_g_per_cm3": 8.83, "volume_Å3_per_atom": 14.89, "magnetic_order": "none", "dimensions_of_bonding": 3, "is_polar": false, "nearest_neighbours_Å": {"Ni–In": 2.64, "Mg–Ni": 2.72}, "neighbours": {"Mg": "8 Ni (4 at 2.72 and 4 at 2.73 Å) and 6 In (4 at 3.03 and 2 at 3.10 Å)", "Ni1": "6 In (2 at 2.64, 2 at 2.65 and 2 at 2.67 Å), 2 Mg at 2.72 Å and 5 Ni (1 at 2.99 and 4 at 3.12 Å)", "Ni2": "7 In at 2.65 to 2.72 Å, 1 Mg at 2.73 Å and 6 Ni (3 at 3.05, 2 at 3.12 and 1 at 3.15 Å)", "In1": "8 Ni (4 at 2.65 and 4 at 2.70 Å), 2 Mg at 3.10 Å and 4 In at 3.12 Å", "In2": "8 Ni (2 at 2.65 and 6 at 2.67 Å) and 6 In (2 at 3.11, 2 at 3.12 and 2 at 3.15 Å)", "In3": "8 Ni (2 at 2.64, 4 at 2.70 and 2 at 2.72 Å), 2 Mg at 3.03 Å and 4 In (2 at 3.11 and 2 at 3.15 Å)"}, "lowest_mixture_of_other_formulas": [{"formula": "NiIn", "space_group": "P6/mmm", "share_of_atoms": 0.75, "formation_energy_eV_per_atom": -0.222, "structure_is_from": "the Materials Project"}, {"formula": "MgNi2", "space_group": "P6_3/mmc", "share_of_atoms": 0.125, "formation_energy_eV_per_atom": -0.167, "structure_is_from": "the Materials Project"}, {"formula": "MgNiIn", "space_group": "Fddd", "share_of_atoms": 0.125, "formation_energy_eV_per_atom": -0.218, "structure_is_from": "Alexandria"}], "energy_above_that_mixture_meV_per_atom": 70}, "notes_on_the_results": {"notes": ["The crystal's relaxation began in space group C2/m with 12 atoms in the primitive cell, and ended within 0.03 Å of the higher symmetry of space group Immm.", "No lower state came from starting with parallel or opposed spins."]}, "run_times": {"relaxation_and_ground_state": ["The learned potential PET-OMat, first guess at the structure, which DFT may not use (12 atoms): 7 s on 4 vCPUs (AMD EPYC).", "r²SCAN single point, 2 runs (12 atoms): 18 s (200 k-points, light settings) and 21 s (48 k-points, spin-polarised) on 4 vCPUs.", "r²SCAN single point, 8 runs (spin-polarised, light settings): from 7 s (12 atoms, 200 k-points) to 18 s (24 atoms, 100 k-points) on 16 vCPUs, summing to 97 s.", "r²SCAN relaxation, 2 runs (12 atoms): 10 s (192 k-points, 6 steps) and 19 s (480 k-points, 5 steps) on 16 vCPUs (AMD EPYC).", "r²SCAN single point with band energies (12 atoms, 243 k-points, bands at 338 k-points): 17 s on 16 vCPUs (AMD EPYC).", "Together these used 41 vCPU-minutes."]}}